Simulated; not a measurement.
{"formula": "CuInSn", "space_group": "F-43m", "property": "phonon-limited electrical resistivity", "method": {"name": "Harmonic phonons and their coupling to the electrons by linear response in PBEsol, with spin–orbit coupling, and then the Boltzmann equation, whose result our own script scales to the converged plasma energy", "program": "dft", "known_error": "In our tests on 16 heavy metals it gave 0.6 to 1.3 times the measured resistivities, and typically 0.85 times."}, "notes": ["The mesh of phonons stands for a supercell 13 Å wide. The electrons' smearing of 0.4 eV, with which the phonons were calculated, can hide a weak charge-density wave. For the sums over the Fermi surface, the phonons and their coupling were interpolated onto a much denser mesh.", "The wire is a square one along an edge of the cubic cell, whose walls scatter every electron diffusely. Wires in other directions may differ: in our two tests on cubic metals, they gave up to 7% more in NiAl, and about twice as much in ReO₃.", "In our tests on 19 superconductors, which were without spin–orbit coupling, λ in PBEsol missed the value inferred from experiment by a factor of 1.4 on average.", "It's in PBEsol since we don't run r²SCAN's linear response with spin–orbit coupling.", "The remaining notes are on the crystal's structure and ground state.", "r²SCAN puts grey tin, the reference for Sn, about 0.1 eV per atom too far below white tin, the metal (against the real difference in Mehl et al., arXiv:2010.07168). So a metal's formation energy can be about 0.1 eV too high for each Sn atom, as our fit to measured intermetallics also finds, with a wide scatter. That changes its energy above the hull only where elemental Sn is a competing phase."], "caution": "Some of these results are doubtful; see the notes after them.", "structure": {"cell": {"a": 6.35}, "sites": [["Cu", "4a", 0, 0, 0], ["In", "4c", 0.25, 0.25, 0.25], ["Sn", "4d", 0.75, 0.75, 0.75]], "relaxed_in": "r²SCAN", "starting_structure": "a calculated one from the Alexandria database"}, "values": {"resistivity_300K_microohm_cm": 7.7, "resistivity_rise_300K_percent_per_K": 0.35, "resistivity_77K_microohm_cm": 1.5, "resistivity_of_8nm_wire_along_best_of_three_axes_300K_microohm_cm": 16, "current_weighted_mean_free_path_300K_nm": 14, "drude_lifetime_300K_fs": 11, "electronic_thermal_conductivity_by_wiedemann_franz_300K_W_per_m_K": 95, "plasma_energy_eV": 7.6, "root_mean_square_fermi_speed_1e6_m_per_s": 1.15, "states_of_both_spins_at_fermi_level_per_eV_per_atom": 0.35, "electron_phonon_coupling_lambda": 0.39, "transport_electron_phonon_coupling": 0.38, "phonon_energy_below_which_half_of_the_transport_coupling_lies_meV": 12, "phonon_energy_below_which_half_of_the_resistivity_at_77K_lies_meV": 11}, "ground_state": {"method": "r²SCAN", "program": "dft", "energy_above_hull_meV_per_atom": 26, "magnetic_order": "none"}, "notes_on_the_results": {"notes": ["The values aren't for the structure given, but for the one to which it relaxes again in PBEsol without spin–orbit coupling, where its volume is 1.6% smaller.", "In μΩ cm, the resistivity is 1207 times the transport coupling, λ_tr, over the square of the plasma energy in eV, times 0.98 for how fully 300 K excites the phonons, and times 1.00 for the rest: the current favours the states that scatter least, and the bands change within kT of the Fermi level. The rise with temperature and the value at 77 K are by Ziman's formula, which at 77 K lay 10 to 80% above the full Boltzmann equation in our tests.", "The mean free path isn't scaled to the converged plasma energy, and its convergence with the mesh for the Fermi surface wasn't checked. With an eighth of the points on the mesh for the Fermi surface, the resistivity comes out within 1%, and the wire's differs by under 1%. The full mesh's density of states is within 3% of the converged one. The phonons' own mesh wasn't refined. The phonons were calculated directly at none of the wavevectors that would double the primitive cell, so an instability there could be missed."]}, "run_times": {"this_property": ["PBEsol single point (3 atoms, 5×5×5 k-mesh): 2 s on 4 vCPUs (AMD EPYC).", "PBEsol relaxation, 2 runs (3 atoms): 4 s (9×9×9 k-mesh, 5 steps) and 9 s (15×15×15 k-mesh, 4 steps) on 4 vCPUs (AMD EPYC).", "PBEsol+SOC DFPT electron–phonon coupling with its ground state, Boltzmann resistivity and Eliashberg equations (3 atoms, 9×9×9 k-mesh, 3×3×3 q-mesh, 22×22×22 fine k- and q-mesh): 13 min on 60 vCPUs (Intel Xeon).", "Together these used 13 vCPU-hours."]}}